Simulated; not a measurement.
{"formula": "CrNb3(PO4)6", "space_group": "R3", "property": "piezoelectric response", "method": {"name": "r²SCAN+U (U = 1 eV on Cr), from the Berry phases and stresses of strained cells, the Born charges and the vibrations at Γ, at 0 K, with those charges from Berry phases, and with the electronic permittivity in HSE06, in its magnetic order", "program": "dft", "known_error": "In our tests of r²SCAN on three crystals like wurtzite, d₃₃ was 2 to 20% from the measured one, and a soft crystal's coefficients, or those whose electrons' and atoms' parts largely cancel, can be much further off; none of those tests was on a magnet."}, "notes": ["Perturbation theory here doesn't take r²SCAN with spin, so the electronic permittivity, on which k² and g rest in part, is HSE06's. In our tests HSE06's electronic permittivity was 5% below the measured one in MnO, and 7 to 25% below PBEsol+U's in four oxides.", "The coefficients are the independent ones of one domain, in Voigt's notation, with x along a and y in the plane of a and b. e is for a held strain, and d for a free crystal. Both change sign in the inverted crystal.", "The remaining notes are on the crystal's structure and ground state.", "In our tests on oxides, the gap in r²SCAN with a U missed measured ones by 0.5 eV on average, and was about as often too wide as too narrow.", "r²SCAN+U can choose the wrong magnetic order, or give one to a crystal that really has none."], "caution": "The crystal's structure or ground state is in some doubt; see the notes after the results.", "structure": {"cell": {"a": 8.615, "c": 22.204}, "sites": [["Cr", "3a", 0, 0, 0.0013], ["Nb", "3a", 0, 0, 0.2176], ["Nb", "3a", 0, 0, 0.4991], ["Nb", "3a", 0, 0, 0.715], ["P", "9b", 0.0042, 0.2789, 0.1051], ["P", "9b", 0.0084, 0.7183, 0.6083], ["O", "9b", 0.0159, 0.824, 0.5513], ["O", "9b", 0.048, 0.2106, 0.7622], ["O", "9b", 0.013, 0.8199, 0.2661], ["O", "9b", 0.0558, 0.2088, 0.0518], ["O", "9b", 0.1535, 0.4739, 0.1165], ["O", "9b", 0.1609, 0.4731, 0.83], ["O", "9b", 0.1736, 0.709, 0.3286], ["O", "9b", 0.1812, 0.7209, 0.6161]], "relaxed_in": "r²SCAN+U (U = 1 eV on Cr)", "starting_structure": "a calculated one from the Materials Project"}, "values": {"largest_longitudinal_e_C_per_m2": 0.17, "largest_longitudinal_d_pC_per_N": 1.6, "largest_shear_d_pC_per_N": 2.8, "size_of_hydrostatic_d_pC_per_N": 0.2, "largest_longitudinal_g_mV_m_per_N": 18.0, "largest_thickness_coupling_k2_percent": 0.2, "largest_shear_thickness_coupling_k2_percent": 0.3, "largest_clamped_film_e31f_C_per_m2": 0.15, "largest_harvesting_figure_GPa": 0.23, "e_C_per_m2": {"e11": 0.0, "e14": 0.07, "e15": 0.11, "e22": 0.09, "e31": 0.08, "e33": -0.02}, "d_pC_per_N": {"d11": 0.1, "d14": 1.3, "d15": 1.9, "d22": 0.6, "d31": 0.9, "d33": -1.6}, "elastic_constants_GPa": {"C11": 143, "C12": 27.0, "C13": 50.1, "C33": 70.8, "C44": 53.6, "C14": -10.7, "C15": -0.4}}, "ground_state": {"method": "r²SCAN+U", "program": "dft", "energy_above_hull_meV_per_atom": 0, "magnetic_order": "ferromagnetic", "kind_of_order_is_decided_in_this_method": false}, "notes_on_the_results": {"notes": ["The longitudinal e is largest in size along (x, y, z) = (0.00, 0.89, 0.45), at +0.17 C/m². Of that, 0.00 comes from the electrons with the atoms held, and +0.17 from the atoms' shifts, to which the vibration at 958 cm⁻¹ (68% O and 32% P, by kinetic energy) gives +0.11.", "A plate's most nearly longitudinal thickness vibration has a coupling k² of up to 0.2%, with the plate's normal along (x, y, z) = (0.03, 0.89, 0.45). Along it, the static permittivity with the cell held is 10.5, and the stiffness against stretching is 158 GPa. A shear thickness vibration's k² is up to 0.3%, with the normal along (x, y, z) = (0.54, 0.84, 0.07). Its motion is along (x, y, z) = (0.69, −0.36, −0.62), with an e of 0.14 C/m² in size and a stiffness at zero field of 66.4 GPa. The static permittivity along that normal is 10.5.", "In a film that its substrate holds in the plane, the transverse coefficient e₃₁,f, which is the charge on its faces for a stretch in the plane, is up to 0.15 C/m² in size, with the film's normal along (x, y, z) = (−0.60, −0.60, 0.52). With that normal, e₃₁,f is −0.15 C/m² for a stretch along (x, y, z) = (−0.10, 0.71, 0.70), against +0.02 for one across that. Of the −0.15, −0.02 comes from the electrons with the atoms held, and −0.13 from the atoms' shifts. The harvesting figure e₃₁,f²/ε is up to 0.23 GPa, with the normal along (x, y, z) = (−0.19, 0.84, 0.50), where the film's relative permittivity is 10.5.", "In size, the largest longitudinal d is 1.6 pC/N, along c. The largest voltage coefficient g of a plate with electrodes on its faces, which is d over the free crystal's permittivity, both along its normal, is 18.0 mV m/N, along c. The largest shear coefficient of any cut is 2.8 pC/N in size, with the field along (x, y, z) = (0.00, 0.55, 0.84), and the shear in a plane that contains the field. The hydrostatic coefficient, which is the polarisation that an equal pressure on all sides gives, is 0.2 pC/N in size. For a field along the polar axis, in whichever sense gives the larger result, the least of the three principal strain coefficients is −0.9 pC/N.", "For comparison, the crystal was relaxed again and calculated wholly in PBEsol, with a U of 2.8 eV on Cr. Its volume there is 0.7% larger. Its gap on the k-mesh is then 2.54 eV. That gives a largest longitudinal e of 0.18 C/m² and d of 1.3 pC/N. That relaxation, and any run in PBEsol with phonons or Berry phases, count in this record's times, but not in its values.", "The remaining notes are on the crystal's structure and ground state.", "The magnetic order is undecided, since the lowest states are too close to rank with confidence. The spins lie 8.6 Å or more apart and hardly couple, so they would be paramagnetic at all but the lowest temperatures."]}, "run_times": {"this_property": ["r²SCAN+U finite-difference Γ-point phonons with their ground state (34 atoms, 50 k-points, spin-polarised): 51 min on 16 vCPUs (Intel Xeon).", "r²SCAN+U single point with Berry-phase polarisation, 74 runs (34 atoms, spin-polarised): from 20 s to 2.6 min (both of those: 4×4×4 k-mesh) on 16 vCPUs, summing to 89 min.", "HSE06 single point (34 atoms, 2×2×2 k-mesh, spin-polarised): 52 s on 16 vCPUs (Intel Xeon).", "HSE06 DFPT permittivity and Born charges with their ground state (34 atoms, 2×2×2 k-mesh, further k-points of its own for the field's response, spin-polarised): 6.9 min on 32 vCPUs (Intel Xeon).", "PBEsol+U single point (34 atoms, 25 k-points, spin-polarised): 39 s on 4 vCPUs (Intel Xeon).", "PBEsol+U single point (34 atoms, 98 k-points, spin-polarised): 28 s on 16 vCPUs (Intel Xeon).", "PBEsol+U relaxation (34 atoms, 25 k-points, spin-polarised, 7 steps): 35 s on 16 vCPUs (Intel Xeon).", "PBEsol+U single point with band energies, 3 runs (34 atoms, 98 k-points, spin-polarised): from 50 s (bands at 7 k-points) to 89 s (bands at 44 k-points) on 16 vCPUs (Intel Xeon), summing to 3.7 min.", "PBEsol+U DFPT Γ-point phonons, permittivity and Born charges with their ground state (34 atoms, 50 k-points, further k-points of its own for the field's response, spin-polarised): 5.5 min on 16 vCPUs (Intel Xeon).", "PBEsol+U single point with Berry-phase polarisation (34 atoms, 3×3×3 k-mesh, spin-polarised): 52 s on 4 vCPUs (Intel Xeon).", "PBEsol+U single point with Berry-phase polarisation, 4 runs (34 atoms, 3×3×3 k-mesh, spin-polarised): 24 to 66 s each on 16 vCPUs (Intel Xeon), summing to 2.3 min.", "Together these used 45 vCPU-hours."]}}